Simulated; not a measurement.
{"formula": "La3CuGeSe7", "space_group": "P6_3", "property": "point defect", "of": {"defect": "La on Cu's site"}, "method": {"name": "DD-RSH-CAM supercell at one k-point, with the atoms held where r²SCAN+rVV10 left them after a search in PBEsol, and corrected for its size", "program": "VASP 6.6.1, with our DFT code for the band gap and the permittivities, and pydefect 0.10.1 for the correction"}, "notes": ["Charges from +2 to 0 were calculated, in a supercell of 48 atoms whose images lie 10.7 Å apart. There, at one mean-value k-point, away from Γ, VASP relaxed ten defect structures with PBEsol, and then, with r²SCAN+rVV10, the best at each charge that the defect held. A relaxation stops, often at its first step in the second functional, once it is predicted to gain under 4 meV more in the first or 8 meV in the second, and that gain is counted. One that runs out of steps may have up to 50 meV left. The size correction (after Kumagai and Oba) uses a static permittivity of 15.0 to 16.9 by axis.", "VASP then ran DD-RSH-CAM on two of the defect's structures and on the perfect cell, with the atoms held. Those are the states that were stable in r²SCAN or might become so, with any other spin that lay lowest in PBEsol but that neither of the two could hold, and the hybrid hasn't tested any other charge. The valence-band top is the perfect cell's highest level, moved by r²SCAN's step from its k-point to the true top, and the gap of 2.4 eV is DD-RSH-CAM's by our DFT code. DD-RSH-CAM's share of exact exchange falls from 100% at short range to 12% at long range, which is the inverse of the crystal's electronic permittivity, and is half way between at 0.4 Å. In our tests DD-RSH-CAM gives Cu₂O its measured gap, but makes those of CuCl, CuBr and CuI 0.5 to 0.8 eV too wide.", "Only the nearest neighbours are listed, so longer bonds may be left out.", "The remaining notes are on the crystal's structure and ground state.", "r²SCAN+rVV10 puts Cu's and Ag's filled d levels too high, so such a compound's gap is typically 0.6 to 1.1 eV too narrow, and can close."], "caution": "Some of these results are doubtful; see the notes after them.", "structure": {"cell": {"a": 10.718, "c": 6.154}, "sites": [["La", "6c", 0.1306, 0.3562, 0], ["Cu", "2a", 0, 0, 0.0274], ["Ge", "2b", "1/3", "2/3", 0.4147], ["Se", "2b", "1/3", "2/3", 0.7924], ["Se", "6c", 0.0926, 0.2524, 0.5165], ["Se", "6c", 0.1006, 0.5797, 0.2644]], "relaxed_in": "r²SCAN+rVV10", "starting_structure": "a measured one from the Crystallography Open Database"}, "values": {"host_band_gap_eV": 2.45, "stable_charges": null, "transition_levels": [{"charges": "+2/0", "above_valence_band_eV": null, "below_conduction_band_eV": null}]}, "ground_state": {"method": "r²SCAN+rVV10", "program": "our DFT code", "energy_above_hull_meV_per_atom": 0, "magnetic_order": "none"}, "notes_on_the_results": {"notes": ["A carrier that is widely spread in r²SCAN isn't shown to be localised in the hybrid. In so small a cell its exchange with itself and the size correction then make its level too deep, so that isn't settled.", "As the Fermi level rises through the gap, the defect's charge seems to go from +2 to 0. (+2/0) isn't settled, and came out 2.04 eV above the valence-band top and 0.41 eV below the conduction-band bottom. It takes more than one electron at once (negative U), and there the charge +1 lies 0.27 eV higher by a hydrogen-like estimate. No negative state was found to be stable in the gap.", "Counting from the valence-band top, the study from r²SCAN+rVV10's energies, in HSE06's gap of 2.1 eV, has (+2/0) at 1.88 eV. That puts (+2/0) 0.27 eV below HSE06's conduction-band bottom.", "At a charge of +2, it has 6 Se at 2.84 to 3.04 Å and 1 Cu at 2.86 Å, where Cu had 3 Se at 2.37 Å, and lies 1.1 Å off the site, and one Cu atom has moved 0.9 Å away from the defect's site. At a charge of 0, it has 6 Se at 2.84 to 3.03 Å and 1 Cu at 2.87 Å, where Cu had 3 Se at 2.37 Å, and lies 1.1 Å off the site, and one Cu atom has moved 0.9 Å away from the defect's site.", "Where La has a partly filled d or f shell, its levels are less sure, since its structures and spins come from semilocal functionals, and a hybrid too can misplace such a shell. Much of the conduction-band bottom lies on La, whose 4f levels r²SCAN+rVV10 misplaces, so the defect's levels are less sure than usual. No run was made at a negative charge, since the search stops where PBEsol shows no level of the defect's own for more electrons, so such a state isn't ruled out."], "on_the_method": {"known_error": "This sort of defect wasn't checked systematically, but donors' levels deeper than 0.1 eV were 0.4 eV from measured ones on average, and anion vacancies' 0.2 eV."}}, "run_times": {"this_property": ["Our DFT code, r²SCAN DFPT permittivity and Born charges with their ground state (24 atoms, 45 k-points, further k-points of its own for the field's response): 56 s on 16 vCPUs (AMD EPYC).", "Our DFT code, RPA@r²SCAN dielectric matrix at one q-point with its ground state (24 atoms, 2 k-points, 2,554 empty bands, 100 eV screening cutoff): 6.0 min on 16 vCPUs (Intel Xeon).", "Our DFT code, DD-RSH-CAM single point (24 atoms, 36 k-points): 4.4 min on 32 vCPUs (AMD EPYC).", "Our DFT code, DD-RSH-CAM's screened stand-in single point with band energies (24 atoms, 36 k-points, bands at 4 k-points): 7.6 min on 32 vCPUs (AMD EPYC).", "Our DFT code, r²SCAN single point (24 atoms, 36 k-points): 44 s on 4 vCPUs (AMD EPYC).", "Our DFT code, r²SCAN single point (24 atoms, 96 k-points): 24 s on 16 vCPUs (AMD EPYC).", "Our DFT code, r²SCAN single point with band energies, 2 runs (24 atoms, 36 k-points): 26 s (bands at 18 k-points) and 40 s (bands at 38 k-points) on 16 vCPUs (AMD EPYC).", "Our DFT code, HSE06 single point with band energies (24 atoms, 36 k-points, bands at 4 k-points): 9.7 min on 32 vCPUs (AMD EPYC).", "Our DFT code, r²SCAN single point with band energies (24 atoms, 45 k-points, bands at 4 k-points): 46 s on 4 vCPUs (AMD EPYC).", "Our DFT code, r²SCAN DFPT Γ-point phonons, permittivity and Born charges with their ground state (24 atoms, 45 k-points, further k-points of its own for the field's response): 3.2 min on 16 vCPUs (AMD EPYC).", "pydefect, finite-size charge corrections, 8 runs: 2 s each on 4 vCPUs (AMD EPYC), summing to 16 s.", "Its runs, timed or not, include those on the perfect crystal, and the semilocal search for the defect's structures."]}}